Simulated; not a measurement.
{"formula": "Ca2Ir3CuGe4", "space_group": "P-4m2", "property": "Bader charges", "method": {"name": "r²SCAN, with Bader's analysis of the density", "program": "our DFT code", "known_error": "In our tests on over 100 crystals, our DFT code's and VASP's mean charges of an element differed by 0.01 e in the median, and by about 0.3 e at most, in perchlorates, where our DFT code's match a calculation with all the electrons."}, "notes": ["Sites are numbered by element in the order of the structure's list, and are given only where an element's atoms differ by 0.05 e or more.", "A Bader charge is not an oxidation state: in a salt it's usually smaller, and in an alloy it also counts how the atoms share the space.", "Our own script averages the atoms' charges, and gives any maximum of the density on a bond between two like atoms of a non-metal or metalloid to those atoms.", "Electrons between the atoms, as in an electride, count as an atom's unless the density has a maximum there.", "The values leave out spin–orbit coupling."], "values": {"mean_charges_e": {"Ca": 1.44, "Ir": -1.24, "Cu": 0.0, "Ge": 0.21}, "charges_of_unlike_sites_e": {"Ir1": -1.06, "Ir2": -1.32, "Ge1": 0.41, "Ge2": 0.4, "Ge3": 0.01}, "mean_basin_volumes_Å3": {"Ca": 13.2, "Ir": 24.4, "Cu": 14.5, "Ge": 16.3}}, "structure": {"cell": {"a": 4.207, "c": 10.141}, "sites": [["Ca", "2g", 0, 0.5, 0.2509], ["Ir", "1a", 0, 0, 0], ["Ir", "2g", 0, 0.5, 0.6293], ["Cu", "1b", 0.5, 0.5, 0], ["Ge", "1c", 0.5, 0.5, 0.5], ["Ge", "1d", 0, 0, 0.5], ["Ge", "2g", 0, 0.5, 0.8713]], "relaxed_in": "r²SCAN", "starting_structure": "a calculated one from the Alexandria database"}, "ground_state": {"method": "r²SCAN", "program": "our DFT code", "energy_above_hull_meV_per_atom": 82, "magnetic_order": "none"}, "run_times": {"this_property": ["Our DFT code, r²SCAN single point with Bader charges (10 atoms, 486 k-points): 83 s on 4 vCPUs (Intel Xeon)."]}}